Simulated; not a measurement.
{"material": "amorphous SiO₂/largely crystalline HfO₂ with an oxide layer of 75% Y and 25% Tl", "family": "dipole layers between amorphous silica and largely crystalline hafnia", "design": {"dopant": "Tl", "codopant": "Y", "share": 75}, "added_cations_1e14_per_cm2": {"Tl": 1.81, "Y": 5.44}, "method": "Learned potentials made this structure. NEP89 quenched the two films, and PET-MAD relaxed them, and then, with every mass set to 25 u, melted the middle of the stack at 5000 K, held it at 3200 K for 4.5 ps, cooled it to 1400 K in 9 ps and then to 100 K, and relaxed it. r²SCAN at 500 eV (PAW, Γ point, dipole correction) then relaxed it for up to 12 steps, towards 0.12 eV/Å. Atoms tagged 0 stayed where the potentials put them, and those tagged 2 moved as one body. The undoped stacks' and crystalline oxides' values were calculated beforehand in the DFT code, with the same PAW files. A threshold shift is the vacuum step of a blank, which is the same stack with a layer of HfO₂, less this stack's.", "check_against_measurements": "This method missed its check: for six elements, differences between mean shifts were 0.32 V off, where 0.25 was allowed and predicting no change gives 0.44. That supports a large change's direction, and not its size. The other quantities are unchecked. No measured shift was compared for Tl. Measured with Y alone, in other stacks: −0.14 V for 0.1 nm of its oxide, and −0.22 V for 0.7 nm (Zheng et al., IEEE Transactions on Electron Devices, 2022).", "limits": "There is no silicon channel, gate metal or fixed charge, and the layer was put at the interface by hand. The potentials have no explicit long-range electrostatics. PET-MAD's energies favour large dipoles more than r²SCAN's do, so it probably exaggerates differences between layers. The slab's free faces can set its gap. The melt's height is fixed by an assumed volume for each oxide, which the added thickness mostly repeats.", "note": "This is one small glass. Its step scatters from glass to glass by 0.6 to 1.2 V, depending on the layer, so only the mean of many is a prediction. A state's shares are as the DFT code divides it among the atoms, and another division would give other shares.", "zero_of_the_shifts": "The blank only adds HfO₂ to HfO₂, which should shift nothing, yet its vacuum step lies 0.26 ± 0.05 V from that of the stack with no layer, for an unknown cause. So the zero of these shifts is unsure by about that much, and those from the blank were mostly more negative than the measured ones.", "threshold_shift_of_all_cells_V": {"mean": -0.614, "standard_error": 0.071, "cells": 126, "mean_from_the_stack_with_no_layer": -0.345}, "r2SCAN": {"vacuum_step_hafnia_less_silica_eV": -0.287, "slab_gap_eV": 3.324, "highest_filled_state_shares": {"O": 0.84, "Si": 0.0, "Hf": 0.03, "Y": 0.03, "Tl": 0.1}, "lowest_empty_state_shares": {"O": 0.41, "Si": 0.09, "Hf": 0.01, "Y": 0.0, "Tl": 0.49}, "threshold_shift_V": -1.003, "largest_force_left_eV_per_angstrom": 0.108, "dopants": {"Tl": {"effective_coordination_number": 4.98, "oxygen_bond_angstrom": 2.861, "share_of_its_oxygens_on_Si": 0.67, "share_of_its_oxygens_on_Hf": 0.33}, "Y": {"effective_coordination_number": 4.86, "oxygen_bond_angstrom": 2.246, "share_of_its_oxygens_on_Si": 0.15, "share_of_its_oxygens_on_Hf": 0.85}}, "Si_O_Si_bridges": 48, "oxygens_on_one_Si": 2, "O_O_bonds": 0}, "structure_from_the_learned_potentials": {"cell_angstrom": [10.5, 10.5, 29.0], "elements": "O O O Si O Si Si Si Si O O O Si O O Si O O Si O Si O O Si O Si O Si O Si O O O O O Si O O Si O Si O O O O O O Si O O O O O O O Si O Si Si Si Si O Si O O O O O Si O O O O Hf O Hf Hf O O O O O O O O O Hf Hf O O O Hf O Hf O O O O Hf O Hf O O O Hf O Hf Hf O O O O Hf Hf Hf O Hf Hf O Hf O O O Hf Hf Hf O O O Hf O Hf O O O O O O O O Hf O O O O O Y O Tl O O Y Tl O O O Y Y Y O Y O", "tags": "101001111001011111000011000010001111110101010010000100011110101101010100221221221222211121211122222122112111212212211112111122121221112121111222111111111111111111", "positions_angstrom": [[2.129, 4.403, 10.307], [8.64, 5.703, 7.454], [2.168, 9.735, 9.133], [5.654, 4.928, 6.644], [6.681, 10.021, 8.754], [6.114, 1.026, 9.06], [1.59, 4.204, 11.819], [2.46, 6.923, 12.253], [1.16, 4.573, 9.028], [6.353, 4.644, 8.091], [8.553, 8.902, 7.336], [1.576, 2.61, 12.223], [1.719, 0.686, 8.435], [6.288, 0.767, 15.454], [8.788, 6.075, 11.513], [9.353, 10.167, 11.283], [4.684, 0.857, 9.829], [0.338, 0.232, 11.662], [2.967, 1.622, 5.866], [2.766, 3.223, 5.555], [8.082, 9.222, 8.833], [2.188, 3.916, 7.924], [7.991, 7.802, 9.593], [1.604, 1.219, 11.346], [8.873, 7.211, 5.307], [7.969, 4.474, 8.301], [9.904, 9.843, 5.295], [2.728, 4.519, 6.508], [0.041, 4.569, 12.11], [0.227, 0.651, 5.836], [0.451, 7.987, 6.676], [4.494, 1.259, 5.372], [8.548, 3.207, 11.753], [9.159, 10.13, 9.678], [7.903, 4.598, 9.876], [2.809, 8.247, 9.386], [1.498, 1.601, 9.76], [10.082, 1.001, 14.457], [8.563, 2.838, 5.913], [3.041, 0.598, 11.792], [8.208, 5.837, 5.883], [8.96, 8.685, 11.866], [2.876, 1.287, 7.46], [7.059, 1.86, 10.105], [8.455, 3.114, 7.527], [5.592, 3.574, 5.779], [1.479, 7.302, 13.438], [9.53, 8.482, 6.122], [0.432, 0.506, 7.452], [6.58, 5.996, 5.836], [1.726, 0.815, 5.174], [2.087, 7.455, 10.683], [4.114, 5.325, 6.77], [0.811, 6.047, 8.463], [7.326, 1.817, 5.498], [8.078, 7.46, 11.182], [5.287, 9.75, 11.896], [4.63, 0.672, 11.441], [5.05, 8.221, 11.417], [1.43, 6.865, 7.211], [7.322, 2.01, 11.875], [1.761, 5.754, 6.06], [9.208, 4.532, 10.953], [10.22, 4.097, 9.624], [8.563, 4.352, 5.227], [6.475, 7.45, 11.585], [5.712, 1.647, 7.611], [4.38, 8.234, 9.908], [5.797, 2.002, 6.04], [8.204, 0.566, 12.045], [2.737, 7.598, 7.841], [9.898, 2.016, 5.532], [8.203, 3.079, 22.013], [9.677, 10.078, 23.397], [7.732, 8.381, 14.853], [9.679, 3.078, 23.398], [1.84, 8.328, 22.294], [3.643, 9.31, 16.553], [0.473, 4.826, 23.765], [2.953, 6.578, 22.01], [9.13, 10.064, 16.508], [5.674, 6.58, 21.816], [8.532, 1.329, 23.826], [3.281, 4.828, 23.824], [8.201, 6.581, 22.014], [8.335, 3.184, 18.702], [5.839, 9.818, 19.701], [9.602, 4.582, 17.141], [0.472, 8.328, 23.768], [9.32, 6.015, 15.437], [5.673, 10.078, 21.817], [0.282, 9.963, 19.728], [6.681, 1.306, 20.093], [8.286, 6.627, 19.622], [0.426, 3.077, 21.81], [5.721, 1.328, 23.773], [2.955, 3.078, 22.009], [8.532, 8.33, 23.826], [4.427, 3.077, 23.4], [1.256, 1.308, 20.199], [7.09, 1.329, 22.301], [3.28, 1.329, 23.823], [6.948, 5.035, 20.184], [6.537, 9.996, 17.869], [7.092, 4.829, 22.3], [2.807, 6.821, 18.392], [3.068, 8.831, 18.435], [0.991, 6.25, 15.247], [0.424, 10.077, 21.811], [8.075, 6.434, 17.684], [0.424, 6.578, 21.811], [8.533, 4.831, 23.825], [0.947, 6.488, 19.343], [7.088, 8.329, 22.303], [1.842, 4.826, 22.294], [5.596, 1.809, 12.105], [6.355, 3.221, 19.371], [6.5, 2.823, 15.434], [9.405, 0.876, 19.387], [4.424, 10.078, 23.401], [1.304, 9.898, 18.03], [4.152, 0.12, 18.834], [4.618, 8.194, 19.607], [4.75, 0.462, 16.876], [1.841, 1.328, 22.294], [9.677, 6.578, 23.397], [7.184, 8.282, 20.214], [5.721, 4.827, 23.77], [9.797, 5.161, 19.535], [4.424, 6.577, 23.4], [5.676, 3.077, 21.816], [8.878, 7.776, 16.261], [2.793, 5.729, 15.746], [4.678, 4.23, 18.76], [3.279, 8.328, 23.822], [1.76, 8.401, 20.169], [0.472, 1.329, 23.765], [3.46, 1.815, 16.332], [7.43, 2.334, 13.607], [6.106, 2.306, 17.487], [10.284, 2.749, 19.703], [2.952, 10.078, 22.01], [8.201, 10.079, 22.013], [5.72, 8.328, 23.775], [2.603, 5.261, 12.504], [0.466, 4.194, 15.373], [8.026, 1.053, 17.734], [0.334, 8.194, 15.726], [4.922, 6.926, 15.312], [9.834, 7.992, 19.41], [4.015, 7.457, 12.411], [0.751, 10.282, 15.932], [5.294, 4.586, 10.587], [2.052, 5.042, 20.222], [0.498, 6.068, 17.396], [5.194, 4.212, 15.51], [8.052, 10.419, 14.417], [4.186, 6.022, 19.938], [3.452, 3.942, 16.818], [0.418, 3.187, 17.937], [9.691, 3.062, 14.026], [8.389, 3.23, 15.966]]}, "structure_after_r2SCAN": {"cell_angstrom": [10.5, 10.5, 29.0], "elements": "O O O Si O Si Si Si Si O O O Si O O Si O O Si O Si O O Si O Si O Si O Si O O O O O Si O O Si O Si O O O O O O Si O O O O O O O Si O Si Si Si Si O Si O O O O O Si O O O O Hf O Hf Hf O O O O O O O O O Hf Hf O O O Hf O Hf O O O O Hf O Hf O O O Hf O Hf Hf O O O O Hf Hf Hf O Hf Hf O Hf O O O Hf Hf Hf O O O Hf O Hf O O O O O O O O Hf O O O O O Y O Tl O O Y Tl O O O Y Y Y O Y O", "tags": "101001111001011111000011000010001111110101010010000100011110101101010100221221221222211121211122222122112111212212211112111122121221112121111222111111111111111111", "positions_angstrom": [[2.135, 4.432, 10.299], [8.64, 5.703, 7.454], [2.172, 9.746, 9.109], [5.654, 4.928, 6.644], [6.681, 10.021, 8.754], [6.084, 1.014, 9.047], [1.586, 4.252, 11.814], [2.397, 6.989, 12.19], [1.164, 4.577, 9.025], [6.353, 4.644, 8.091], [8.553, 8.902, 7.336], [1.598, 2.664, 12.191], [1.719, 0.686, 8.435], [5.932, 1.102, 15.178], [8.757, 6.112, 11.535], [9.291, 10.233, 11.279], [4.651, 0.798, 9.788], [0.275, 0.306, 11.66], [2.967, 1.622, 5.866], [2.766, 3.223, 5.555], [8.082, 9.222, 8.833], [2.188, 3.916, 7.924], [7.977, 7.815, 9.607], [1.558, 1.267, 11.336], [8.873, 7.211, 5.307], [7.969, 4.474, 8.301], [9.904, 9.843, 5.295], [2.728, 4.519, 6.508], [0.032, 4.623, 12.05], [0.227, 0.651, 5.836], [0.451, 7.987, 6.676], [4.494, 1.259, 5.372], [8.574, 3.226, 11.64], [9.146, 10.156, 9.664], [7.9, 4.681, 9.859], [2.827, 8.267, 9.362], [1.471, 1.618, 9.74], [9.831, 1.279, 14.317], [8.563, 2.838, 5.913], [2.984, 0.605, 11.761], [8.208, 5.837, 5.883], [8.905, 8.754, 11.863], [2.876, 1.287, 7.46], [7.007, 1.944, 10.023], [8.455, 3.114, 7.527], [5.592, 3.574, 5.779], [1.303, 7.439, 13.225], [9.53, 8.482, 6.122], [0.432, 0.506, 7.452], [6.58, 5.996, 5.836], [1.726, 0.815, 5.174], [2.084, 7.454, 10.603], [4.114, 5.325, 6.77], [0.811, 6.047, 8.463], [7.326, 1.817, 5.498], [8.046, 7.503, 11.208], [5.241, 9.791, 11.912], [4.572, 0.688, 11.404], [5.019, 8.26, 11.432], [1.43, 6.865, 7.211], [7.26, 2.115, 11.756], [1.761, 5.754, 6.06], [9.206, 4.589, 10.914], [10.211, 4.117, 9.588], [8.563, 4.352, 5.227], [6.439, 7.483, 11.594], [5.712, 1.647, 7.611], [4.388, 8.268, 9.906], [5.797, 2.002, 6.04], [8.104, 0.651, 11.961], [2.737, 7.598, 7.841], [9.898, 2.016, 5.532], [7.804, 3.512, 21.731], [9.277, 10.511, 23.116], [7.408, 8.665, 14.632], [9.279, 3.511, 23.116], [1.44, 8.761, 22.012], [3.146, 9.734, 16.256], [0.073, 5.259, 23.483], [2.553, 7.011, 21.728], [8.8, 10.339, 16.319], [5.274, 7.013, 21.534], [8.132, 1.762, 23.544], [2.881, 5.261, 23.542], [7.802, 7.014, 21.732], [7.962, 3.611, 18.439], [5.44, 10.242, 19.421], [9.212, 4.96, 16.965], [0.072, 8.762, 23.486], [8.993, 6.281, 15.197], [5.273, 10.511, 21.535], [-0.135, 10.372, 19.464], [6.29, 1.733, 19.795], [7.887, 7.051, 19.37], [0.026, 3.51, 21.528], [5.321, 1.761, 23.491], [2.555, 3.511, 21.727], [8.132, 8.763, 23.544], [4.027, 3.51, 23.118], [0.868, 1.726, 19.919], [6.69, 1.762, 22.02], [2.88, 1.762, 23.541], [6.537, 5.465, 19.892], [6.15, 10.412, 17.59], [6.692, 5.262, 22.018], [2.395, 7.255, 18.143], [2.665, 9.254, 18.185], [0.702, 6.534, 15.05], [0.024, 10.51, 21.529], [7.698, 6.796, 17.431], [0.024, 7.012, 21.529], [8.133, 5.264, 23.543], [0.564, 6.907, 19.1], [6.688, 8.763, 22.021], [1.442, 5.26, 22.012], [5.514, 1.872, 11.985], [5.98, 3.64, 19.071], [6.189, 3.148, 15.176], [8.996, 1.292, 19.17], [4.024, 10.511, 23.119], [0.907, 10.323, 17.787], [3.769, 0.532, 18.523], [4.234, 8.608, 19.316], [4.372, 0.814, 16.566], [1.441, 1.762, 22.012], [9.278, 7.012, 23.115], [6.795, 8.717, 19.928], [5.322, 5.261, 23.488], [9.399, 5.586, 19.292], [4.025, 7.01, 23.118], [5.276, 3.51, 21.534], [8.586, 8.07, 16.011], [2.519, 6.112, 15.566], [4.31, 4.649, 18.437], [2.88, 8.761, 23.54], [1.367, 8.846, 19.897], [0.072, 1.762, 23.483], [3.124, 2.171, 15.977], [7.259, 2.576, 13.425], [5.753, 2.694, 17.19], [9.905, 3.151, 19.478], [2.552, 10.512, 21.728], [7.801, 10.512, 21.732], [5.32, 8.761, 23.493], [2.558, 5.344, 12.495], [0.244, 4.515, 15.213], [7.684, 1.436, 17.489], [0.006, 8.499, 15.392], [4.734, 7.204, 15.3], [9.442, 8.403, 19.139], [3.947, 7.519, 12.401], [0.524, 10.538, 15.672], [5.234, 4.697, 10.597], [1.676, 5.459, 19.948], [0.091, 6.486, 17.163], [4.881, 4.532, 15.174], [7.763, 10.704, 14.308], [3.816, 6.435, 19.65], [3.113, 4.27, 16.52], [0.064, 3.617, 17.742], [9.471, 3.328, 13.941], [8.081, 3.528, 15.771]]}, "run_times": ["melt and quench of 2 cells with the learned potential PET-MAD, 64 runs (162 atoms): 1,993 to 5,493 s each on 4 vCPUs (AMD EPYC, Intel Xeon).", "r²SCAN relaxation, 126 runs (162 atoms): 98 to 1,571 s each on 16 vCPUs (AMD EPYC, Intel Xeon).", "HSE06 single point, 3 runs (162 atoms): 834 to 1,563 s each on 16 vCPUs (Intel Xeon)."]}